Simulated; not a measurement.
{"formula": "RaAgAmSe3", "space_group": "Cmcm", "property": "Bader charges", "method": {"name": "r²SCAN+rVV10, with Bader's analysis of the density", "program": "our DFT code", "known_error": "In our tests on over 100 crystals, our DFT code's and VASP's mean charges of an element differed by 0.01 e in the median, and by about 0.3 e at most, in perchlorates, where our DFT code's match a calculation with all the electrons."}, "notes": ["Sites are numbered by element in the order of the structure's list, and are given only where an element's atoms differ by 0.05 e or more.", "A Bader charge is not an oxidation state: in a salt it's usually smaller, and in an alloy it also counts how the atoms share the space.", "Our own script averages the atoms' charges, and gives any maximum of the density on a bond between two like atoms of a non-metal or metalloid to those atoms.", "Electrons between the atoms, as in an electride, count as an atom's unless the density has a maximum there.", "The values leave out spin–orbit coupling.", "The remaining notes are on the crystal's structure and ground state.", "Nearly all the compounds of Am and Ra from which the hull is built are copies of like elements' compounds, so a missing competing phase is likelier than usual.", "A partly filled 5f shell has several states in r²SCAN, and a calculation can end in one that is up to 0.1 eV per atom above the lowest, with another gap and another ranking of the magnetic orders. In our tests against measurement, r²SCAN bound trivalent americium too weakly, by about 0.8 eV for each Am atom, and tetravalent by 0.4. So it can make americium divalent where it really isn't.", "The ground state's moments on americium are the spins alone, without the orbital moments that spin–orbit coupling brings. In trivalent americium, the usual kind, the orbital moment cancels the spin, so americium may really have no moment.", "r²SCAN puts the filled 5f levels of americium too high and the empty ones too low, which can close a gap, and then makes its magnetic order unreliable.", "r²SCAN+rVV10 can give a metal moments that are too large, or that the real one lacks, and can choose the wrong order."], "values": {"mean_charges_e": {"Ag": 0.15, "Ra": 1.5, "Am": 1.62, "Se": -1.09}, "charges_of_unlike_sites_e": {"Se1": -1.04, "Se2": -1.11}, "mean_basin_volumes_Å3": {"Ag": 20.4, "Ra": 30.8, "Am": 20.9, "Se": 32.5}}, "structure": {"cell": {"a": 4.36, "b": 14.369, "c": 10.829}, "sites": [["Ag", "4c", 0, 0.4683, 0.25], ["Ra", "4c", 0, 0.7489, 0.25], ["Am", "4a", 0, 0, 0], ["Se", "4c", 0, 0.0751, 0.25], ["Se", "8f", 0, 0.3647, 0.0498]], "relaxed_in": "r²SCAN+rVV10", "starting_structure": "a guess, made by putting other elements into another crystal's structure, with its cell estimated from like compounds, by learned potentials and a fit to DFT's volumes"}, "ground_state": {"method": "r²SCAN+rVV10", "program": "our DFT code", "energy_above_hull_meV_per_atom": 0, "magnetic_order": "ferromagnetic"}, "run_times": {"this_property": ["Our DFT code, r²SCAN+rVV10 single point with Bader charges (12 atoms, 288 k-points, spin-polarised): 2.6 min on 16 vCPUs (Intel Xeon)."]}}